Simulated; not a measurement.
{"formula": "Ni8GeSi7", "space_group": "P-1", "property": "vacancy", "of": {"defect": "Ni vacancy", "site": ["Ni", "2i", 0.0291, 0.3311, 0.3689], "charge": 0}, "method": {"name": "r²SCAN supercell, relaxed in a fixed cell", "program": "dft", "known_error": "In 25 pure metals the vacancy's energy was 0.3 eV from the measured one on average and up to 1.1 eV off; no alloy or metallic compound was checked, and of magnetic compounds only two oxides, whose O vacancies were 0.3 and 0.9 eV too high."}, "notes": ["It is in a supercell of 64 atoms that repeats every 8.7 Å.", "In the compound the chemical potential of Ni is at most its element's, and wherever it is lower, the vacancy costs less by as much.", "An element's sites are numbered in the order in which the structure lists them."], "values": {"formation_energy_with_its_atom_put_in_its_element_eV": 1.72, "the_same_with_no_atom_moved_eV": 2.01, "element_as": "ferromagnetic fcc Ni (space group Fm-3m)", "change_of_net_moment_muB": 0.0}, "structure": {"cell": {"a": 7.595, "b": 7.601, "c": 8.454, "alpha": 114.23, "beta": 114.23, "gamma": 94.96}, "sites": [["Ni", "2i", 0.0291, 0.3311, 0.3689], ["Ni", "2i", 0.0925, 0.2785, 0.8823], ["Ni", "2i", 0.164, 0.9787, 0.6308], ["Ni", "2i", 0.2211, 0.9097, 0.1235], ["Ni", "2i", 0.2841, 0.593, 0.8788], ["Ni", "2i", 0.343, 0.5288, 0.375], ["Ni", "2i", 0.4124, 0.2215, 0.1267], ["Ni", "2i", 0.4712, 0.161, 0.625], ["Ge", "2i", 0.0529, 0.6401, 0.3746], ["Si", "2i", 0.1126, 0.1919, 0.1249], ["Si", "2i", 0.1389, 0.0536, 0.3737], ["Si", "2i", 0.1954, 0.611, 0.1238], ["Si", "2i", 0.3077, 0.8912, 0.8758], ["Si", "2i", 0.3594, 0.4432, 0.6238], ["Si", "2i", 0.3886, 0.3074, 0.8754], ["Si", "2i", 0.447, 0.8625, 0.6262]], "relaxed_in": "r²SCAN", "starting_structure": "an ordered model of a disordered alloy, made by putting other elements into a structure from the Materials Project or the Crystallography Open Database and relaxing it with the learned potential PET-OMat"}, "ground_state": {"method": "r²SCAN", "program": "dft", "energy_above_hull_meV_per_atom": 12, "magnetic_order": "none"}, "notes_on_the_results": {"notes": ["Of the sites that DFT relaxed, the cheapest is Ni1.", "Relaxing moves the nearest atoms: 4 Si by 0.09 Å inwards on average; 2 Ge by 0.15 Å inwards on average; 2 Ni by 0.02 Å outwards on average.", "A learned potential (PET-OMat) gave DFT its first guesses, and found no other low minimum by pushing the atoms around this vacancy. Also relaxed: Ni2, 0.24 eV higher (its largest move is Ge's 0.16 Å); Ni6, 0.26 eV higher (its largest move is Si's 0.18 Å); Ni5, 0.28 eV higher (its largest move is Si's 0.14 Å); Ni3, 0.29 eV higher; Ni7, 0.39 eV higher; Ni4, 0.41 eV higher; Ni8, 0.44 eV higher. That comparison is only on the relaxation's coarser k-points."]}, "run_times": {"this_property": ["The learned potential PET-OMat, relaxations of a supercell with a vacancy (63 atoms, 8 defect positions): 46 s on 16 vCPUs (Intel Xeon).", "r²SCAN relaxation in a fixed cell, 9 runs (3×3×3 k-mesh, 4 steps): from 72 s to 89 s (both of those: 63 atoms) on 16 vCPUs (AMD EPYC), summing to 12 min.", "r²SCAN single point, 27 runs: from 19 s (32 atoms, 54 k-points) to 4.6 min (63 atoms, 200 k-points) on 16 vCPUs (AMD EPYC), summing to 48 min.", "Together these used 16 vCPU-hours.", "Its runs, timed or not, include those on the perfect crystal, but not any shared ones behind its element's energy."]}}